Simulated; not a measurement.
{"title": "The resistivity that dilute Ni adds to TiSi", "method": "Plane-wave PAW DFT in our DFT code, at 570 eV with a Fermi–Dirac smearing of 0.1 eV. In a small cell of 64 sites, r²SCAN relaxed each defect from one or more shaken starts with no symmetry, and the lowest end was searched for lower electronic and magnetic states in each functional but LAK, which is run without spin, and only where r²SCAN finds no moment. A moment that gains under 0.01 eV is dropped. That form, and up to two within 0.2 eV of it, were then relaxed with their symmetry held in a large cell of 192 sites at the crystal's own lattice, which chose between them. The resistivity is that of a lone defect in the infinite metal, to all orders in the large cell's self-consistent potential (on 3×3×3 k-points), and is averaged over its equivalent sites and orientations. One at.% is one defect for each 100 of the crystal's atoms. PBEsol, RPBE and LAK take the same structure, scaled to their own volume of the crystal. It's the cold, dilute limit, with no phonons, clusters or Kondo effect, and with no spin–orbit coupling unless that is named.", "our tests": "In our r²SCAN tests on about ten symmetric defects in six good metals, a denser mesh or a smearing of 0.04 eV changed the resistivity by at most 2%, and a cell of half the size by at most 4% (or 5% for one very weak scatterer). On 28 impurities' places, about twice as many fresh starts of the same kinds found nothing lower by more than about 0.01 eV, but other kinds of start often did. The functionals' spread is no bound on the error. Where H, B, C, N, O, F, P, S, Cl or Ar stands for a host atom, it was also searched from farther off that site. That found a lower form or pair at about one site in five, as their records say. Other guests had that search only in a few roomy hosts. About 600 of the searched sites also had a wider search in VASP, which led to a still lower form or pair at about 4% of them, so some of the rest probably have one too.", "lab check": "This method passed its lab check on elemental metals. The main method differed from the measured residual resistivities of 67 solutes and vacancies, in 12 elemental metals, by 30% on average, where our limit for passing is 35%. The 6 vacancies were off by a factor of 1.6 on average (5 too high), and the 12 solutes in cobalt by a factor of 1.6 on average (11 too low). The worst was a magnetic solute, too low by a factor of 4.9 in r²SCAN, but within a quarter in three other functionals. The main method differed from 6 less certain values, among them Ru's only two, by a factor of 2.3 on average. We found no measurement for Rh, Ir or a compound.", "host": {"formula": "TiSi", "structure": "FeB type", "space group": "Pnma (62)", "a, b and c in r²SCAN, Å": [6.508, 3.631, 4.991]}, "defects": [{"defect": "Ni on the Ti site", "the added resistivity in the dilute limit, in µΩ·cm per at.%, as a mean over directions": {"r²SCAN": 164.0, "PBEsol": 151.0, "RPBE": 157.0, "LAK": 164.0}, "the methods' range, as % of their mean": 8, "that resistivity along each axis, in r²SCAN": {"a": 168.0, "b": 151.0, "c": 172.0}, "that resistivity from the small cell, in r²SCAN": {"relaxed": 169.0, "with the host's atoms left on their sites": 172.0}, "the relaxed defect, in r²SCAN": {"nearest atoms' distances from it, Å (and those of their sites in the perfect crystal)": ["1 Si at 2.41 (2.47)", "2 Si at 2.44 (2.50)", "1 Si at 2.57 (2.59)", "2 Si at 2.60 (2.70)", "1 Si at 2.88 (2.89)"], "largest move of a host atom, Å": 0.11, "distance from the site's middle, Å": 0.18, "swelling of the crystal at a fixed number of sites, Å³, from the stress": -3.5, "Bader charge, e": -0.1, "host atoms' median Bader charges, e": {"Ti": 1.26, "Si": -1.26}}, "search": {"starts": 1}, "doubts": ["Some of these results are doubtful; see the notes after them."], "notes_on_the_results": {"doubts": ["Defects add very much in this crystal, as they do in semimetals. The value is only the slope at vanishing concentration, with the pure, cold crystal's Fermi level. A whole at.% would shift and blur the bands, and may add far less, as it may at room temperature."]}}, {"defect": "Ni on the Si site", "the added resistivity in the dilute limit, in µΩ·cm per at.%, as a mean over directions": {"r²SCAN": 117.0, "PBEsol": 101.0, "RPBE": 108.0, "LAK": 122.0}, "the methods' range, as % of their mean": 19, "that resistivity along each axis, in r²SCAN": {"a": 123.0, "b": 121.0, "c": 106.0}, "that resistivity from the small cell, in r²SCAN": {"relaxed": 123.0, "with the host's atoms left on their sites": 127.0}, "the relaxed defect, in r²SCAN": {"nearest atoms' distances from it, Å (and those of their sites in the perfect crystal)": ["2 Si at 2.26 (2.34)", "2 Ti at 2.55 (2.56)", "1 Ti at 2.59 (2.64)", "2 Ti at 2.60 (2.63)", "1 Ti at 2.70 (2.66)", "1 Ti at 2.72 (2.69)"], "largest move of a host atom, Å": 0.08, "distance from the site's middle, Å": 0.09, "swelling of the crystal at a fixed number of sites, Å³, from the stress": -0.1, "Bader charge, e": -1.39, "host atoms' median Bader charges, e": {"Ti": 1.26, "Si": -1.26}}, "search": {"starts": 1}, "doubts": ["Some of these results are doubtful; see the notes after them."], "notes_on_the_results": {"doubts": ["Defects add very much in this crystal, as they do in semimetals. The value is only the slope at vanishing concentration, with the pure, cold crystal's Fermi level. A whole at.% would shift and blur the bands, and may add far less, as it may at room temperature."]}}], "where it sits": {"about": "Each place's energy over the lowest one's, in eV, with any host atom that it replaces returned to the crystal. Vibrations are left out, and this doesn't say how much dissolves. The energies depend on the host's chemical potentials, and are given at the two outer bounds, where one of its own point defects costs nothing. A compound that forms a second phase first can stop an eV or more short of either. A functional is left out if those defects lack it, or if in it they would form by themselves. A place that is lowest at both bounds is lowest at any composition, and otherwise these don't settle it.", "at the bound that is rich in Ti": {"on the Ti site": {"r²SCAN": 4.36, "PBEsol": 4.21, "RPBE": 4.04}, "on the Si site": {"r²SCAN": 0.0, "PBEsol": 0.0, "RPBE": 0.0}}, "at the bound that is rich in Si": {"on the Ti site": {"r²SCAN": 0.0, "PBEsol": 0.0, "RPBE": 0.0}, "on the Si site": {"r²SCAN": 2.66, "PBEsol": 2.46, "RPBE": 2.36}}, "halfway between those": {"on the Ti site": {"r²SCAN": 0.85, "PBEsol": 0.88, "RPBE": 0.84}, "on the Si site": {"r²SCAN": 0.0, "PBEsol": 0.0, "RPBE": 0.0}}}, "series": ["The resistivity of Ni in place of an atom in conductors for wiring (those whose own defects typically add over 60 µΩ·cm per at.%)", "The resistivity of foreign atoms on the Ti site of TiSi", "The resistivity of foreign atoms on the Si site of TiSi"], "structures, in r²SCAN": {"crystal": {"primitive vectors, Å": [[0.0, 3.6313, 0.0], [0.0, 0.0, 4.9906], [6.5078, 0.0, 0.0]], "atoms, Å": ["Ti 4.3989 0.9078 1.8552", "Ti 2.1089 2.7234 3.1354", "Ti 5.3628 2.7234 4.3505", "Ti 1.145 0.9078 0.6401", "Si 3.5399 0.9078 4.2686", "Si 2.9679 2.7234 0.722", "Si 6.2218 2.7234 1.7733", "Si 0.286 0.9078 3.2173"], "supercell, in primitive vectors": [[-3, 2, 0], [3, 2, 0], [0, -2, -2]]}, "Ni on the Ti site": {"place in the crystal, Å": [4.399, 0.908, 1.855], "nearest atoms, from there": ["Ni 0.113 0 0.145", "Si -1.35 1.769 -1.076", "Si -1.35 -1.769 -1.076", "Si -0.832 0 2.365", "Si 1.752 1.793 -0.065", "Si 1.752 -1.793 -0.065", "Si -0.829 0 -2.575", "Si 2.372 0 1.378", "Ti -2.304 1.815 1.288", "Ti -2.304 -1.815 1.288", "Ti 0.968 -1.823 -2.5", "Ti 0.968 1.823 -2.5", "Ti 0.969 1.837 2.508", "Ti 0.969 -1.837 2.508", "Ti 3.253 0 -1.218", "Ti -3.265 0 -1.215", "Ti 0.001 3.665 0.005", "Ti 0.001 -3.665 0.005", "Si -4.116 0 1.355", "Si 2.4 0 -3.625", "Si -0.861 3.634 2.407", "Si -0.861 -3.634 2.407", "Si -1.423 -1.802 3.847", "Si -1.423 1.802 3.847", "Si -0.87 -3.622 -2.553", "Si -0.87 3.622 -2.553"]}, "Ni on the Si site": {"place in the crystal, Å": [3.54, 0.908, 4.269], "nearest atoms, from there": ["Ni -0.077 0 0.052", "Si -0.546 -1.761 1.396", "Si -0.546 1.761 1.396", "Ti 0.84 0 -2.372", "Ti 1.808 1.792 0.079", "Ti 1.808 -1.792 0.079", "Ti -1.421 1.807 -1.139", "Ti -1.421 -1.807 -1.139", "Ti 0.864 0 2.609", "Ti -2.431 0 1.379", "Si -3.233 0 -1.049", "Si 3.246 0 -1.043", "Si -0.005 3.628 0.005", "Si -0.005 -3.628 0.005", "Si -0.567 1.813 -3.55", "Si -0.567 -1.813 -3.55", "Si 2.681 1.811 -2.493", "Si 2.681 -1.811 -2.493", "Si 2.68 -1.813 2.493", "Si 2.68 1.813 2.493", "Ti 4.119 0 1.364", "Ti -2.399 0 -3.632", "Ti 0.859 3.624 -2.409", "Ti 0.859 -3.624 -2.409", "Ti -1.428 -1.812 3.845", "Ti -1.428 1.812 3.845"]}}, "run_times": ["r²SCAN relaxation of the perfect crystal in our DFT code (8 atoms): 20 s on 8 vCPUs (AMD EPYC).", "r²SCAN relaxations from several starts, without symmetry, in our DFT code, 2 runs (64 atoms): 893 to 1,563 s each on 16 vCPUs (Intel Xeon).", "r²SCAN search for lower electronic states in our DFT code, 2 runs (64 atoms): 742 to 1,015 s each on 16 vCPUs (AMD EPYC 9755, Intel Xeon).", "PBEsol stresses of the perfect crystal, for its volume, in our DFT code (8 atoms): 35 s on 8 vCPUs (AMD EPYC).", "PBEsol search for lower electronic states in our DFT code, 2 runs (64 atoms): 135 to 344 s each on 16 vCPUs (AMD EPYC 9R45, Intel Xeon 6975P-C).", "RPBE stresses of the perfect crystal, for its volume, in our DFT code (8 atoms): 35 s on 8 vCPUs (AMD EPYC).", "RPBE search for lower electronic states in our DFT code, 2 runs (64 atoms): 286 to 304 s each on 16 vCPUs (Intel Xeon).", "r²SCAN relaxation in our DFT code, 2 runs (192 atoms): 529 to 809 s each on 16 vCPUs (AMD EPYC, AMD EPYC 9755).", "r²SCAN residual resistivity in our DFT code, 6 runs (64 to 192 atoms): 260 to 834 s each on 16 vCPUs (AMD EPYC, Intel Xeon, Intel Xeon 6975P-C).", "PBEsol residual resistivity in our DFT code, 2 runs (192 atoms): 960 to 1,051 s each on 16 vCPUs (AMD EPYC 9755).", "RPBE residual resistivity in our DFT code, 2 runs (192 atoms): 563 to 1,098 s each on 16 vCPUs (AMD EPYC 9755, Intel Xeon).", "LAK stresses of the perfect crystal, for its volume, in our DFT code (8 atoms): 43 s on 8 vCPUs (AMD EPYC).", "LAK residual resistivity in our DFT code, 2 runs (192 atoms): 709 to 794 s each on 16 vCPUs (Intel Xeon 6975P-C).", "r²SCAN single point on the perfect supercell in our DFT code, 2 runs (64 to 192 atoms): 17 to 35 s each on 16 vCPUs (AMD EPYC).", "PBEsol single point on the perfect supercell in our DFT code (192 atoms): 50 s on 16 vCPUs (AMD EPYC).", "RPBE single point on the perfect supercell in our DFT code (192 atoms): 30 s on 16 vCPUs (AMD EPYC).", "r²SCAN stresses of the perfect crystal, for its volume, in our DFT code (8 atoms): 40 s on 8 vCPUs (AMD EPYC)."]}